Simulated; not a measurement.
{"formula": "C6H14CuN2O6", "space_group": "P2_1", "property": "refractive index and optical absorption", "method": {"name": "r²SCAN+rVV10 by independent particles, moved to HSE06's gap, without excitons, local fields, phonons or spin–orbit coupling", "program": "dft", "known_error": "We have no test on magnets, and in our tests on 54 other crystals with direct gaps over 1.2 eV, it missed the refractive index measured below the gap by 3% on average."}, "notes": ["The onsets share the error of HSE06's gap. In our tests on nine magnetic oxides of copper, HSE06's gap was always wider than the measured one, by 1.4 eV on average.", "Coordinates of k are in the reciprocal axes of the conventional cell.", "The remaining notes are on the crystal's structure and ground state.", "r²SCAN binds monovalent Cu in oxides too weakly against divalent Cu and the metal, by about 0.1 eV for each Cu atom in our test against measurement. So it makes Cu₂O unstable against CuO and Cu, though the real one is stable.", "Without a U, the gap in r²SCAN+rVV10 of a compound with moments on an open d shell can be several times too narrow.", "r²SCAN+rVV10 can choose the wrong magnetic order, or give one to a crystal that really has none."], "caution": "Some of these results are doubtful; see the notes after them.", "values": {"refractive_index_at_long_wavelengths": 1.61, "electronic_permittivity": 2.61, "refractive_index_at_589_nm": 1.63, "refractive_index_at_589_nm_by_polarisation": {"at 42° from c": 1.56, "along b": 1.64, "at 30° from a": 1.7}, "birefringence_at_long_wavelengths": 0.124, "birefringence_at_589_nm": 0.137, "abbe_number": 45, "onset_of_direct_absorption_at_1_per_μm_eV": 3.95, "onset_above_band_gap_eV": 0.04, "onset_of_direct_absorption_at_10_per_μm_eV": 5.07, "direct_absorption_at_589_nm_per_μm": 0, "efficiency_of_an_ideal_solar_cell_0.5_μm_thick_by_direct_absorption_percent": 0.0}, "structure": {"cell": {"a": 5.107, "b": 8.455, "c": 11.144, "beta": 101.3}, "sites": [["N", "2a", 0.1084, 0, 0.2608], ["N", "2a", 0.2813, 0.2877, 0.3178], ["H", "2a", -0.0194, 0.6917, 0.1729], ["H", "2a", 0.0484, 0.4617, 0.8041], ["H", "2a", 0.0771, 0.9905, 0.7971], ["H", "2a", 0.1001, 0.1362, 0.6856], ["H", "2a", 0.1794, 0.9038, 0.313], ["H", "2a", 0.2758, 0.7489, 0.9065], ["H", "2a", 0.0966, 0.7989, 0.9995], ["H", "2a", 0.2455, 0.0712, 0.1015], ["H", "2a", 0.2516, 0.5211, 0.0012], ["H", "2a", 0.4007, 0.3629, 0.9843], ["H", "2a", 0.3657, 0.7096, 0.4425], ["H", "2a", 0.4171, 0.5624, 0.224], ["H", "2a", 0.4252, 0.9347, 0.5777], ["H", "2a", 0.4865, 0.9736, 0.2117], ["Cu", "2a", 0.0065, 0.1707, 0.3678], ["C", "2a", 0.0094, 0.6007, 0.2435], ["C", "2a", 0.1987, 0.4478, 0.4817], ["C", "2a", 0.3047, 0.5801, 0.2969], ["C", "2a", 0.3217, 0.0581, 0.1999], ["C", "2a", 0.3609, 0.433, 0.3816], ["C", "2a", 0.4291, 0.2165, 0.2507], ["O", "2a", 0.0164, 0.3498, 0.4876], ["O", "2a", 0.2241, 0.4095, 0.9786], ["O", "2a", 0.2497, 0.5672, 0.5512], ["O", "2a", 0.261, 0.7431, 0.994], ["O", "2a", 0.3528, 0.7683, 0.7712], ["O", "2a", 0.4151, 0.7178, 0.3625]], "relaxed_in": "r²SCAN+rVV10", "starting_structure": "a measured one from the Crystallography Open Database"}, "ground_state": {"method": "r²SCAN+rVV10", "program": "dft", "energy_above_hull_meV_per_atom": 139, "magnetic_order": "antiferromagnetic"}, "notes_on_the_results": {"notes": ["Every transition is moved up by 2.16 eV, which makes the least direct gap 3.95 eV, as in HSE06. The band gap in HSE06 is 3.91 eV, and without phonons nothing is absorbed between the two.", "The transition across r²SCAN+rVV10's least direct gap, at the zone-boundary point k = (0.5, 0.5, −0.5), is weak: its Kane energy 2|p|²/m is 0.03 eV, as a mean over polarisations. The first transition at that point whose mean Kane energy is 1 eV or more lies 3.04 eV higher.", "The polarisations' onsets lie close together: their spread, from where one reaches 1 per μm to where all do, is 0.04 eV.", "Up to 11 eV, the mean ε₂, smoothed, has peaks of 0.45 at 5.1 eV, 0.51 at 5.7 eV, 1.2 at 7.1 eV and 1.4 at 9.7 eV.", "The shift exceeds the gap that it corrects, so the strength of the absorption near the edge is uncertain. Where that absorption is strong, the index is uncertain too, even at long wavelengths. In a magnet one shift for all transitions is crude, and those within an ion's own shell, which colour many such crystals, are missing. Local fields would lower the index and the absorption most for light polarised perpendicular to its layers. In our tests on four layered semiconductors, that index less the one within the layers was 0.2 to 0.6 too high, so a large birefringence may be half the real one, and a small one many times too small or of the wrong sign.", "The remaining notes are on the crystal's structure and ground state.", "Its volume ends 8% smaller than in the measured structure from which it began. The calculation leaves out thermal and zero-point expansion."]}, "run_times": {"this_property": ["HSE06 single point with band energies (58 atoms, 16 k-points, bands at 5 k-points, spin-polarised): 2.5 min on 16 vCPUs (AMD EPYC).", "r²SCAN+rVV10 single point with independent-particle optics, 2 runs (58 atoms, 96 k-points, spin-polarised): 3.9 min (1 k-point for the optics, 72 empty bands) and 1.7 h (125 empty bands) on 16 vCPUs (AMD EPYC).", "Together these used 28 vCPU-hours."]}}